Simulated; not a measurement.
{"formula": "Ti3Cu4Ge4", "space_group": "Immm", "property": "band gap", "method": {"name": "HSE06, without phonons or spin–orbit coupling", "program": "dft", "known_error": "In our tests HSE06 closed several narrow gaps, of up to 0.3 eV, and an optical one of 0.75 eV. A zero can also be false where the real crystal has a lower symmetry."}, "caution": "Some of these results are doubtful; see the notes after them.", "structure": {"cell": {"a": 3.839, "b": 6.533, "c": 12.723}, "sites": [["Ti", "2a", 0, 0, 0], ["Ti", "4j", 0.5, 0, 0.3827], ["Cu", "8l", 0, 0.3038, 0.3249], ["Ge", "4h", 0, 0.2007, 0.5], ["Ge", "4i", 0, 0, 0.2176]], "relaxed_in": "r²SCAN", "starting_structure": "a calculated one from the Alexandria database"}, "values": {"band_gap_eV": 0.0, "sizes_of_the_largest_moments_within_atomic_spheres_μB": {"Ti": 0.54}}, "ground_state": {"method": "r²SCAN", "program": "dft", "energy_above_hull_meV_per_atom": 68, "band_gap_eV": 0.0, "magnetic_order": "ferromagnetic"}, "notes_on_the_results": {"notes": ["Neither spin has a gap at the Fermi level in HSE06.", "HSE06's run for the gap ends with other moments than the ground state's: the net moment per formula unit goes from 1.46 to 1.77 μB.", "The remaining notes are on the crystal's structure and ground state.", "DFT often gives a metal weak moments that the real one lacks, so this one's may not be real."]}, "run_times": {"this_property": ["HSE06 single point with band energies (11 atoms, 135 k-points, bands at 11 k-points, spin-polarised): 2.7 min on 16 vCPUs (Intel Xeon).", "HSE06 single point (11 atoms, 135 k-points, spin-polarised): 1.7 min on 16 vCPUs (Intel Xeon).", "Together these used 70 vCPU-minutes."]}}